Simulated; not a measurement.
{"formula": "Ba2In2Se5", "space_group": "Pbca", "property": "relaxed structure and ground state", "method": {"name": "PBE0", "program": "dft", "in_general": "The crystal is relaxed with density functional theory in a plane-wave PAW code, using PBE0, a hybrid functional with a quarter of exact exchange, with spin. DFT starts from a learned potential's guess (PET-MAD or PET-OMat) where that lies near the starting structure, and from the starting structure too where the guess goes far. A few collinear magnetic orders are tried wherever a moment survives, and the relaxation keeps the starting symmetry unless such an order lowers it. All this is at 0 K, for perfectly ordered crystals, without zero-point energy, spin–orbit coupling, a Hubbard U or long-range dispersion forces. Here r²SCAN relaxes each crystal first and searches its magnetic orders. PBE0 then relaxes it again on a coarser k-mesh, and its energy is corrected to the usual mesh by the change that r²SCAN shows between the two. In HSE06, where we tested it, that leaves an error of about 2 meV per atom in an insulator, and up to 20 in a metal. Where both functionals give a crystal no moments and a gap of over 0.15 eV, and r²SCAN shows that the coarser mesh displaces its structure, that is corrected in the same way.", "caveats": ["PBE0 is meant for wide gaps. In our tests, those that it put under 5 eV were 0.5 eV too wide on average, though ZnO's and AgCl's were a little too narrow."]}, "structure": {"cell": {"a": 12.384, "b": 13.801, "c": 13.319}, "sites": [["Ba", "8c", 0.0013, 0.1942, 0.0267], ["Ba", "8c", 0.2511, 0.6891, 0.7469], ["In", "8c", 0.0591, 0.5509, 0.1996], ["In", "8c", 0.2259, 0.0291, 0.4656], ["Se", "8c", 0.0044, 0.7263, 0.2213], ["Se", "8c", 0.0695, 0.5704, 0.8892], ["Se", "8c", 0.0916, 0.0247, 0.8796], ["Se", "8c", 0.2393, 0.0398, 0.1448], ["Se", "8c", 0.239, 0.2123, 0.4886]], "relaxed_in": "PBE0", "starting_structure": "a measured one from the Crystallography Open Database", "before_relaxation": {"space_group": "Pbca", "cell": {"a": 12.225, "b": 13.657, "c": 13.182}, "sites": [["Ba", "8c", 0.0049, 0.1926, 0.0299], ["Ba", "8c", 0.2496, 0.6904, 0.744], ["In", "8c", 0.0602, 0.5511, 0.1957], ["In", "8c", 0.2281, 0.0267, 0.4651], ["Se", "8c", 0.0022, 0.7264, 0.2174], ["Se", "8c", 0.0675, 0.5734, 0.8928], ["Se", "8c", 0.0906, 0.0261, 0.876], ["Se", "8c", 0.2334, 0.0431, 0.1449], ["Se", "8c", 0.2403, 0.2113, 0.4874]]}}, "values": {"volume_Å3_per_atom": 31.62, "density_g_per_cm3": 5.25, "formation_energy_eV_per_atom": -1.476, "band_gap_eV": 3.03, "least_direct_gap_eV": 3.03, "magnetic_order": "none"}, "measured": ["Measured at an unlisted temperature: a = 12.225 Å, b = 13.657 Å and c = 13.182 Å (Eisenmann and Hofmann, Zeitschrift für anorganische und allgemeine Chemie 580, 151, 1990; COD 1539701). The relaxed volume is 3.4% larger. In the measured cell, the relaxed fractional coordinates put every atom within 0.09 Å of its measured place."], "notes_on_the_results": {"notes": ["Relaxed Ba₂In₂Se₅: space group Pbca, 72 atoms in the primitive cell, 31.62 Å³ per atom, 5.25 g/cm³", "Neighbours: Ba1 has 8 Se at 3.25 to 3.96 Å. Ba2 has 8 Se (7 at 3.29 to 3.50 and 1 at 3.98 Å) [1 more Se at 4.64 Å]. In1 and In2 have 4 Se at 2.53 to 2.64 Å [InSe₄ tetrahedron, angles 95 to 128°]. Se1 and Se5 have 1 In at 2.53 to 2.55 Å and 4 Ba at 3.25 to 3.50 Å. Se2 has 2 In at 2.58 and 2.60 Å (107° apart) and 2 Ba at 3.37 and 3.55 Å. Se3 has 2 In at 2.64 Å (114° apart) and 3 Ba (1 at 3.25, 1 at 3.46 and 1 at 3.47 Å). Se4 has 2 In at 2.61 Å (97° apart) and 3 Ba (1 at 3.44, 1 at 3.96 and 1 at 3.98 Å). The shortest In–In distance is 3.90 Å.", "Formation energy: −1.476 eV per atom, from bcc Ba (space group Im-3m), tetragonal In (space group I4/mmm) and trigonal Se (space group P3_121).", "Magnetism: no moments.", "r²SCAN had relaxed the crystal to 31.59 Å³ per atom.", "Band gap (PBE0): 3.03 eV, direct, at Γ. On this structure r²SCAN's gap is 1.96 eV, and direct. PBE0 is meant for wide gaps. In our tests, those that it put under 5 eV were 0.5 eV too wide on average, though ZnO's and AgCl's were a little too narrow."]}, "run_times": {"this_calculation": ["The learned potential PET-MAD, first guess at the structure, which DFT may not use (72 atoms): 16 s on 4 vCPUs (Intel Xeon).", "r²SCAN single point, 3 runs (72 atoms): from 24 s (1 k-point) to 2.2 min (4 k-points, spin-polarised) on 4 vCPUs (AMD EPYC), summing to 3.0 min.", "r²SCAN single point (72 atoms, 3×3×3 k-mesh): 5 s on one H100 GPU.", "r²SCAN single point, 2 runs (72 atoms, 3×3×3 k-mesh): 54 to 60 s each on 16 vCPUs (AMD EPYC).", "r²SCAN relaxation (72 atoms, 4 k-points, 6 steps): 5 s on one H100 GPU.", "r²SCAN relaxation, 2 runs (72 atoms): 42 s (1 k-point, 6 steps) and 1.9 min (3×3×3 k-mesh, 5 steps) on 16 vCPUs.", "PBE0 relaxation (72 atoms, 1 k-point, 5 steps): 72 s on 32 vCPUs (AMD EPYC).", "PBE0 single point, 2 runs (72 atoms): 32 s (1 k-point) and 72 s (2 k-points) on 32 vCPUs.", "r²SCAN single point with band energies, 2 runs (72 atoms, 4 k-points): 57 s (bands at 5 k-points) and 3.9 min (bands at 42 k-points) on 16 vCPUs.", "Together these used 4.3 vCPU-hours and 10 s of an H100."]}}